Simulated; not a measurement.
{"formula": "C13H22SSi2", "space_group": "P-1", "property": "orbital make-up of the electronic states", "method": {"name": "r²SCAN+rVV10, with Löwdin's projections of the states", "program": "our DFT code", "known_error": "In our tests on 61 crystals, our DFT code and VASP agreed within 0.05 eV on a centre and 1 point on a share nine times in ten, but another choice of orbitals often changes a share by 10 to 60% of itself, and typically moves a centre by 0.1 eV, or by 0.3 for an early metal's d and 0.7 for a metal's p."}, "notes": ["Our DFT code projects the states on free atoms' orbitals, made orthogonal by Löwdin's method, and our own script averages over energy, so counts and shares are approximate.", "A shell's centre is the mean energy of the middle 80% of its filled states, over all its element's atoms, and its marks are the means around their 10% and 90% points. Its count includes its share of the bonds, so a formally empty shell has one too.", "Energies are from the valence-band top, and states are counted down to −12 eV, or −17 for Si 3p, C 2p and S 3p. A shell may have gaps between its marks, so its centre is a mean and needn't be a level. Weight in a distant band can pull a mark far out, and the centre too.", "The shares of the highest filled and the lowest empty state are means over any states that are degenerate with them. Those within 0.3 eV can differ, since a flatter band nearby can outweigh that state.", "The rest of the states lies in shells that aren't named, such as most elements' outer s, or in no orbital, as between the atoms.", "The remaining notes are on the crystal's structure and ground state.", "In a crystal of molecules, the gap in r²SCAN+rVV10 was typically 35 to 45% narrower than by G₀W₀ in our tests."], "caution": "The crystal's structure or ground state is in some doubt; see the notes after the results.", "structure": {"cell": {"a": 7.26, "b": 9.185, "c": 11.915, "alpha": 91.41, "beta": 96.92, "gamma": 100.42}, "sites": [["Si", "2i", 0.0922, 0.121, 0.3371], ["Si", "2i", 0.3137, 0.7085, 0.0412], ["C", "2i", 0.1387, 0.8346, 0.0448], ["C", "2i", 0.1572, 0.9783, 0.6992], ["C", "2i", 0.1166, 0.2487, 0.4617], ["C", "2i", 0.1509, 0.3332, 0.5452], ["C", "2i", 0.1424, 0.3915, 0.7434], ["C", "2i", 0.1666, 0.2335, 0.2174], ["C", "2i", 0.1942, 0.4324, 0.6402], ["C", "2i", 0.1872, 0.4851, 0.8407], ["C", "2i", 0.2535, 0.9873, 0.376], ["C", "2i", 0.2291, 0.5681, 0.9254], ["C", "2i", 0.3493, 0.6214, 0.1797], ["C", "2i", 0.3299, 0.6216, 0.4764], ["C", "2i", 0.4552, 0.1879, 0.9922], ["H", "2i", 0.002, 0.2279, 0.9478], ["H", "2i", 0.1818, 0.9144, 0.1169], ["H", "2i", 0.1293, 0.8975, 0.9684], ["H", "2i", 0.1666, 0.049, 0.7757], ["H", "2i", 0.0699, 0.3094, 0.1944], ["H", "2i", 0.2164, 0.5694, 0.2078], ["H", "2i", 0.191, 0.6295, 0.4338], ["H", "2i", 0.2071, 0.049, 0.6327], ["H", "2i", 0.065, 0.2798, 0.7492], ["H", "2i", 0.2511, 0.8989, 0.7172], ["H", "2i", 0.1667, 0.1622, 0.1428], ["H", "2i", 0.2141, 0.927, 0.45], ["H", "2i", 0.2469, 0.9052, 0.3068], ["H", "2i", 0.4226, 0.7063, 0.2439], ["H", "2i", 0.4297, 0.723, 0.4666], ["H", "2i", 0.3086, 0.2984, 0.2389], ["H", "2i", 0.3531, 0.262, 0.9914], ["H", "2i", 0.3796, 0.5279, 0.4405], ["H", "2i", 0.4376, 0.5375, 0.1752], ["H", "2i", 0.4003, 0.0446, 0.3949], ["H", "2i", 0.3993, 0.0966, 0.9298], ["H", "2i", 0.4689, 0.1416, 0.0757], ["S", "2i", 0.3257, 0.6103, 0.6269]], "relaxed_in": "r²SCAN+rVV10", "starting_structure": "a measured one from the Crystallography Open Database"}, "values": {"filled_shells": {"Si 3p": {"electrons_per_atom": 1.9, "centre_eV": null, "lower_mark_eV": null, "upper_mark_eV": -2.3}, "C 2p": {"electrons_per_atom": 3.4, "centre_eV": -4.59, "lower_mark_eV": -9.2, "upper_mark_eV": -1.8}, "H 1s": {"electrons_per_atom": 0.6, "centre_eV": -4.93, "lower_mark_eV": -6.5, "upper_mark_eV": -3.2}, "S 3p": {"electrons_per_atom": 4.0, "centre_eV": -3.31, "lower_mark_eV": -8.2, "upper_mark_eV": -0.3}}, "shares_within_0.3_eV_of_the_valence_band_top_percent": {"C 2p": 61, "S 3p": 35, "H 1s": 2, "the rest": 2}, "shares_within_0.3_eV_of_the_conduction_band_bottom_percent": {"C 2p": 86, "S 3p": 4, "Si 3p": 2, "H 1s": 2, "the rest": 6}, "shares_of_the_highest_filled_state_percent": {"C 2p": 59, "S 3p": 37, "H 1s": 2, "the rest": 1}, "shares_of_the_lowest_empty_state_percent": {"C 2p": 85, "S 3p": 4, "Si 3p": 3, "H 1s": 2, "the rest": 7}}, "ground_state": {"method": "r²SCAN+rVV10", "program": "our DFT code", "energy_above_hull_meV_per_atom": 195, "magnetic_order": "none"}, "notes_on_the_results": {"notes": ["Part of Si 3p lies far down, among the s bands, which pull its lower mark down to −12.6 eV, and can pull its centre too, which comes out at −5.34 eV, so neither is given as a value.", "The remaining notes are on the crystal's structure and ground state.", "The crystal's relaxation moved far from the starting structure.", "Its volume ends 8% smaller than in the measured structure from which it began. The calculation leaves out thermal and zero-point expansion."]}, "run_times": {"this_property": ["Our DFT code, r²SCAN+rVV10 single point with density of states (76 atoms, 36 k-points, 240-point k-mesh for the density of states): 3.0 min on 16 vCPUs (AMD EPYC)."]}}